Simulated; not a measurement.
{"formula": "PdF4", "space_group": "Fdd2", "property": "phonon spectrum", "method": {"name": "harmonic phonons by finite displacements in r²SCAN", "program": "The DFT code for the forces and phonopy 4.13 for the dynamical matrices, with our own scripts for the force constants, their interpolation and the sums", "known_error": "In our tests of r²SCAN on insulators without moments, the highest optical frequency at Γ, without any longitudinal shift, was typically 1.3% from the measured one (91 crystals) and the entropy at 298 K 1.2% (62), with nine in ten within about 6 and 4%, but one soft polar mode was 30% too low. Those tests had phonopy's usual interpolation, and not this one, which hasn't been tested against measurement. It's least sure for the softest sound waves, which it can make too stiff or too soft, and so for the displacements, above all in layers, chains or molecules."}, "notes": ["The force constants are from frozen waves at 5 distinct wavevectors, on a superlattice that is at least 10 Å across.", "The LO–TO splitting is from Born charges and ε∞ found by perturbation theory with r²SCAN.", "The optical frequencies at Γ are without the shift of the longitudinal modes.", "The sums over the modes are given whether or not the crystal survives to each temperature, and leave out anharmonicity and thermal expansion.", "An instability between the calculated wavevectors could be missed, as could a weak one to a uniform strain.", "The Debye temperature is that of a Debye spectrum with the same mean frequency, and can lie far from the usual one, which rests on the sound waves.", "Wavevectors q are in the reciprocal axes of the conventional cell.", "The remaining notes are on the crystal's structure and ground state.", "In our tests on compounds of Rh, Ir, Pd, Pt or Au with oxygen or a halogen, the gap in r²SCAN was typically 30 to 50% narrower than HSE06's, which may itself be too wide."], "values": {"has_imaginary_modes": false, "highest_frequency_cm-1": 687, "optical_frequencies_at_gamma_cm-1": [64, 137, 142, 147, 149, 169, 193, 200, 212, 241, 248, 259, 282, 284, 297, 369, 379, 399, 441, 536, 539, 542, 543, 650, 662, 662, 669], "highest_longitudinal_frequency_at_gamma_cm-1": 687, "frequencies_at_zone_boundary_cm-1": {"q = (1/2, 1/2, 1/2)": [44, 51, 105, 117, 122, 132, 148, 160, 177, 180, 221, 226, 232, 235, 241, 267, 276, 296, 373, 390, 404, 430, 530, 540, 541, 561, 654, 661, 662, 676], "q = (1, 0, 0)": [54, 54, 103, 103, 131, 131, 142, 142, 189, 189, 206, 206, 245, 245, 259, 259, 279, 279, 382, 382, 420, 420, 529, 529, 562, 562, 657, 657, 672, 672], "q = (0, 1, 0)": [60, 60, 110, 110, 131, 131, 152, 152, 192, 192, 214, 214, 242, 242, 256, 256, 274, 274, 389, 389, 412, 412, 529, 529, 565, 565, 656, 656, 669, 669], "q = (0, 0, 1)": [84, 84, 117, 117, 131, 131, 144, 144, 190, 190, 204, 204, 233, 233, 244, 244, 295, 295, 378, 378, 422, 422, 538, 538, 542, 542, 662, 662, 666, 666]}, "dispersion_cm-1": {"(ζ, 0, 0)": {"ζ = 0": [0, 0, 0, 64, 137, 142, 147, 149, 169, 193, 200, 212, 241, 248, 259, 282, 284, 298, 371, 379, 399, 441, 536, 542, 543, 581, 650, 662, 669, 678], "ζ = 1/2*": [34, 45, 69, 90, 123, 131, 157, 162, 164, 186, 207, 219, 231, 250, 260, 273, 281, 288, 373, 392, 394, 437, 531, 534, 554, 573, 652, 665, 666, 676], "ζ = 1": [54, 54, 103, 103, 131, 131, 142, 142, 189, 189, 206, 206, 245, 245, 259, 259, 279, 279, 382, 382, 420, 420, 529, 529, 562, 562, 657, 657, 672, 672]}, "(0, ζ, 0)": {"ζ = 0": [0, 0, 0, 64, 137, 142, 147, 149, 169, 193, 200, 212, 242, 248, 259, 282, 285, 297, 369, 381, 399, 441, 536, 539, 543, 587, 650, 662, 669, 675], "ζ = 1/2*": [39, 45, 75, 91, 132, 135, 151, 163, 171, 194, 208, 212, 238, 245, 257, 273, 278, 285, 383, 384, 395, 434, 529, 535, 555, 578, 651, 664, 664, 674], "ζ = 1": [60, 60, 110, 110, 131, 131, 152, 152, 192, 192, 214, 214, 242, 242, 256, 256, 274, 274, 389, 389, 412, 412, 529, 529, 565, 565, 656, 656, 669, 669]}, "(0, 0, ζ)": {"ζ = 0": [0, 0, 0, 64, 137, 142, 147, 149, 169, 196, 200, 212, 241, 248, 259, 282, 284, 297, 369, 379, 399, 445, 539, 541, 542, 543, 650, 662, 662, 687], "ζ = 1/2*": [55, 60, 68, 101, 136, 143, 152, 164, 168, 182, 209, 219, 221, 238, 247, 271, 288, 298, 372, 379, 407, 436, 537, 539, 540, 544, 655, 661, 662, 678], "ζ = 1": [84, 84, 117, 117, 131, 131, 144, 144, 190, 190, 204, 204, 233, 233, 244, 244, 295, 295, 378, 378, 422, 422, 538, 538, 542, 542, 662, 662, 666, 666]}}, "density_of_states": {"bin_width_cm-1": 40, "percent_of_modes": [1, 6, 7, 10, 9, 11, 11, 5, 0, 7, 6, 0, 0, 11, 2, 0, 13, 0]}, "mean_frequency_cm-1": 322, "mean_frequency_by_element_cm-1": {"Pd": 262, "F": 337}, "debye_temperature_of_the_mean_frequency_K": 618, "widest_gap_cm-1": 81, "branch_groups": [{"branches": 18, "range_cm-1": [0, 298], "kinetic_energy_percent": {"F": 76, "Pd": 24}}, {"branches": 4, "range_cm-1": [369, 445], "kinetic_energy_percent": {"F": 90, "Pd": 10}}, {"branches": 4, "range_cm-1": [526, 587], "kinetic_energy_percent": {"F": 89, "Pd": 11}}, {"branches": 4, "range_cm-1": [650, 687], "kinetic_energy_percent": {"F": 81, "Pd": 19}}], "zero_point_energy_meV_per_atom": 59.9, "vibrational_free_energy_meV_per_atom": {"50 K": 60, "100 K": 57, "200 K": 46, "298 K": 27, "600 K": -69, "1000 K": -253}, "vibrational_entropy_J_per_K_mol_atoms": {"50 K": 1.9, "100 K": 6.3, "200 K": 15.2, "298 K": 22.4, "600 K": 37.7, "1000 K": 50.0}, "isochoric_heat_capacity_J_per_K_mol_atoms": {"50 K": 3.7, "100 K": 9.3, "200 K": 16.3, "298 K": 19.8, "600 K": 23.4, "1000 K": 24.4}, "isochoric_specific_heat_at_298_K_J_per_g_K": 0.544, "mean_on_site_force_constant_N_per_m": {"Pd": 691, "F": 168}, "rms_displacement_along_one_axis_at_298_K_Å": {"Pd": 0.087, "F": 0.122}, "rms_displacement_along_one_axis_at_0_K_Å": {"Pd": 0.035, "F": 0.064}, "rms_displacement_by_axis_at_298_K_Å": {"Pd": {"a": 0.082, "b": 0.08, "c": 0.096}, "F": {"a": 0.126, "b": 0.123, "c": 0.118}}}, "structure": {"cell": {"a": 9.16, "b": 9.426, "c": 5.794}, "sites": [["Pd", "8a", 0, 0, 0], ["F", "16b", 0.1132, 0.0895, 0.7807], ["F", "16b", 0.1144, 0.0915, 0.2589]], "relaxed_in": "r²SCAN", "starting_structure": "a measured one from the Crystallography Open Database"}, "ground_state": {"method": "r²SCAN", "program": "dft", "energy_above_hull_meV_per_atom": 0, "magnetic_order": "none"}, "notes_on_the_results": {"notes": ["For the interpolation, each force constant, apart from the dipoles' part, which is summed by Ewald's method, is shared among its pair's periodic images, with weights that fall as the seventh power of their distance, and the shares are then adjusted to meet Born and Huang's conditions of rotational invariance and zero stress. That leaves the modes at the superlattice's own wavevectors as they were calculated.", "The zone's boundary is listed only where a wave doubles the cell. The softest mode there has 52% of its kinetic energy on F and 48% on Pd. F moves furthest.", "The dispersion's lines are in the reciprocal axes of the conventional cell, and run from Γ up to the wave that doubles the primitive cell. A point with * is interpolated, which is least sure for the lowest branches, and can make a real mode imaginary, or an imaginary one real. At ζ = 0 the longitudinal modes have their shift for that direction."]}, "run_times": {"this_property": ["r²SCAN single point, 17 runs (10 atoms, 6×6×6 k-mesh): 13 to 24 s each on 4 vCPUs (AMD EPYC), summing to 5.4 min.", "r²SCAN single point, 55 runs (20 atoms, 108 k-points): 10 to 18 s each on 16 vCPUs (AMD EPYC), summing to 12 min.", "r²SCAN DFPT permittivity and Born charges with their ground state (10 atoms, 6×6×6 k-mesh, further k-points of its own for the field's response): 18 s on 16 vCPUs (AMD EPYC).", "phonopy, phonon spectrum and thermal properties from given force constants (10 atoms): 4 s on 4 vCPUs (AMD EPYC).", "phonopy, phonon spectrum and thermal properties from given force constants (10 atoms): 31 s on 1 vCPU (Intel Xeon).", "phonopy, phonon density of states from given force constants (10 atoms): 14 s on 1 vCPU (Intel Xeon).", "phonopy, phonon dispersion from given force constants (10 atoms): 1 s on 1 vCPU (Intel Xeon).", "Together these used 3.8 vCPU-hours."]}}